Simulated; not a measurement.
{"formula": "Co3PdPt4", "space_group": "Cmmm", "property": "relaxed structure and formation energy", "method": {"name": "r²SCAN", "program": "our DFT code", "known_error": "On magnetic metals in our tests, it missed measured formation enthalpies by 0.08 eV per atom and volumes by 2% on average. Its competing phases and elements may have used any of our builds. Put on one zero, their energies agreed within 0.13 meV per atom in nine of ten, but about one magnetic run in fifty ended in another state."}, "notes": ["A learned potential took the relaxation's first steps, and DFT finished it. No distortion of lower symmetry was looked for, except any that an order of spins or orbitals brings, so the crystal may be unstable against one.", "The values with spin–orbit coupling rest on a further run, with no atom moved and the spins started along c. All the others leave it out. In our tests on six compounds, our DFT code and VASP differed by 0.01 eV per atom on average in the coupling's effect on the formation energy.", "The hull is built from a list of measured and predicted phases of these elements, in the same method. Most of those were relaxed by a learned potential and then loosely by DFT, which in a few left the potential's cell as it was.", "In our tests the cohesive energies of 22 transition metals missed by 0.4 eV per atom on average, and a compound carries its elements' errors in proportion.", "The states at the Fermi level are averaged over about 0.1 eV.", "A label such as Co1 counts that element's sites, in the structure's order.", "The formation energy is relative to ferromagnetic fcc Co (lower in r²SCAN than its usual form), fcc Pd (ferromagnetic in r²SCAN, unlike the real metal; the moments lower that metal by about 10 meV per Pd atom) and fcc Pt.", "Our list of phases has no other structure of this formula, so none was compared.", "r²SCAN puts the magnetic metals Cr, Fe and Co too low in energy beside many of their compounds, so one that has been made can seem unstable, most of all where that element is among its competing phases. In our tests, the formation energies of CoSb, Co₂P, Zr₂Co, HfCo₂, FeGe, FeSi and Cr₃Si lay about 0.1 to 0.2 eV per atom above measured ones, but those of Pt's alloys with Cr or Fe (CrPt₃, FePt, FePt₃ and Fe₃Pt) lay about as far below.", "r²SCAN can give a metal moments that are too large, or that the real one lacks, and can choose the wrong order."], "values": {"formation_energy_eV_per_atom": -0.117, "energy_above_hull_meV_per_atom": 19, "cohesive_energy_eV_per_atom": 5.24, "band_gap_eV": 0.0, "states_at_fermi_level_per_eV_per_atom": 0.63, "unenhanced_sommerfeld_coefficient_mJ_per_K2_per_mol_of_atoms": 1.49, "density_g_per_cm3": 15.84, "volume_Å3_per_atom": 13.93, "magnetic_order": "ferromagnetic", "kind_of_order_is_decided_in_this_method": true, "net_moment_μB_per_formula_unit": 8.08, "formation_energy_with_spin_orbit_eV_per_atom": -0.105, "band_gap_with_spin_orbit_eV": 0.0, "states_at_fermi_level_with_spin_orbit_per_eV_per_atom": 0.66, "dimensions_of_bonding": 3, "is_polar": false, "nearest_neighbours_Å": {"Co–Pt": 2.62, "Pd–Pt": 2.71}, "neighbours": {"Co1": "8 Pt (4 at 2.62 and 4 at 2.71 Å) and 4 Co at 2.70 Å [cuboctahedron]", "Co2": "8 Pt (2 at 2.63, 4 at 2.68 and 2 at 2.78 Å), 2 Co at 2.70 Å and 2 Pd at 2.72 Å [cuboctahedron]", "Pd": "8 Pt (4 at 2.71 and 4 at 2.75 Å) and 4 Co at 2.72 Å [cuboctahedron]", "Pt1": "6 Co (4 at 2.68 and 2 at 2.71 Å), 2 Pd at 2.71 Å and 4 Pt at 2.71 Å [cuboctahedron]", "Pt2": "6 Co (2 at 2.62, 2 at 2.63 and 2 at 2.78 Å), 4 Pt at 2.71 Å and 2 Pd at 2.75 Å [cuboctahedron]"}, "shortest_distances_of_other_pairs_Å": {"Pd–Pd": 3.81}, "lowest_mixture_of_other_formulas": [{"formula": "CoPdPt2", "space_group": "P4/mmm", "share_of_atoms": 0.5, "formation_energy_eV_per_atom": -0.133, "structure_is_by_analogy": true}, {"formula": "CoPt2", "space_group": "I4/mmm", "share_of_atoms": 0.3, "formation_energy_eV_per_atom": -0.152, "structure_is_from": "Alexandria"}, {"formula": "Co3Pt", "space_group": "P6_3/mmc", "share_of_atoms": 0.2, "formation_energy_eV_per_atom": -0.117, "structure_is_from": "the Materials Project"}], "energy_above_that_mixture_meV_per_atom": 19}, "structure": {"cell": {"a": 7.576, "b": 7.731, "c": 3.806}, "sites": [["Co", "2a", 0, 0, 0], ["Co", "4j", 0, 0.2485, 0.5], ["Pd", "2b", 0.5, 0, 0], ["Pt", "4e", 0.25, 0.25, 0], ["Pt", "4h", 0.2379, 0, 0.5]], "relaxed_in": "r²SCAN", "before_relaxation": {"source": "a calculated one from the Open Quantum Materials Database", "space_group": "Cmmm", "cell": {"a": 7.601, "b": 7.715, "c": 3.824}, "sites": [["Co", "2a", 0, 0, 0], ["Co", "4j", 0, 0.2465, 0.5], ["Pd", "2b", 0.5, 0, 0], ["Pt", "4e", 0.25, 0.25, 0], ["Pt", "4h", 0.2369, 0, 0.5]]}}, "run_times": {"relaxation_and_ground_state": ["The learned potential PET-OMat, first guess at the structure, which DFT may not use (8 atoms): 8 s on 4 vCPUs (AMD EPYC).", "Our DFT code, r²SCAN single point, 9 runs (8 atoms): from 11 s (72 k-points, spin-polarised) to 39 s (300 k-points, spin-polarised, light settings) on 4 vCPUs (AMD EPYC), summing to 3.6 min.", "Our DFT code, r²SCAN single point, 12 runs (spin-polarised): from 16 s (16 atoms, 160 k-points, light settings) to 91 s (16 atoms, 192 k-points, light settings) on 16 vCPUs (AMD EPYC), summing to 6.2 min.", "Our DFT code, r²SCAN relaxation, 5 runs (spin-polarised): from 22 s (8 atoms, 350 k-points, 6 steps) to 55 s (16 atoms, 400 k-points, 4 steps) on 16 vCPUs (AMD EPYC), summing to 3.1 min.", "Our DFT code, r²SCAN single point with band energies (8 atoms, 800 k-points, bands at 283 k-points, spin-polarised): 37 s on 16 vCPUs (AMD EPYC).", "Our DFT code, r²SCAN single point with density of states (8 atoms, 216 k-points, 1,728-point k-mesh for the density of states, spin-polarised): 16 s on 16 vCPUs (AMD EPYC).", "Our DFT code, r²SCAN+SOC single point with density of states (8 atoms, 216 k-points, 1,728-point k-mesh for the density of states): 54 s on 16 vCPUs (AMD EPYC).", "Together these used 3.2 vCPU-hours."]}}